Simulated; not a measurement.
{"formula": "KHF2", "space_group": "I4/mcm", "property": "the optical frequencies, with the atoms that move in each", "method": {"name": "lattice dynamics at Γ, starting from the crystal as relaxed in PBE+D3", "program": "our DFT code", "run_in": "PBE+D3", "as_run": ["Our DFT code calculated the vibrations at Γ by perturbation theory in PBE+D3, for the relaxed crystal."], "in_general": "The harmonic frequencies at the zone centre of the primitive cell are calculated in the ground state's own method and magnetic order, for a metal or an insulator. They leave out the longitudinal shift, anharmonicity and the rest of the zone, so they can't show that a crystal is stable. Against 15 or more crystals' measurements, r²SCAN's and HSE06's highest frequency was typically 2 or 3% off, more if soft. Our DFT code gives the force constants, or VASP the forces on displaced atoms, from which our own scripts take them. The scripts impose the crystal's symmetry and the acoustic sum rule, and find the modes."}, "notes": ["Our DFT code calculated the vibrations at Γ by perturbation theory in PBE+D3, for the relaxed crystal."], "values": {"lowest_optical_vibration_at_Γ_in_cm⁻¹": 100, "highest_vibration_at_Γ_without_the_longitudinal_shift_in_cm⁻¹": 1455}, "structure": {"cell": {"a": 5.679, "c": 6.814}, "sites": [["K", "4a", 0, 0, 0.25], ["H", "4d", 0, 0.5, 0], ["F", "8h", 0.1428, 0.6428, 0]], "relaxed_in": "PBE+D3", "starting_structure": "a measured one from the Crystallography Open Database"}, "notes_on_the_results": {"notes": ["Optical vibrations at Γ in cm⁻¹, each with the element that has the largest share of its kinetic energy: 100 (×2, 57% K), 112 (97% F), 132 (×2, 62% F), 140 (100% F), 142 (×2, 57% F), 147 (67% K), 149 (50% K), 178 (×2, 85% F), 197 (67% F), 623 (100% F), 632 (100% F), 1204 (×2, 98% H), 1209 (98% H), 1258 (97% H), 1455 (×2, 98% H). In a polar crystal these are the transverse frequencies.", "Each element's frequency in cm⁻¹, if one of its atoms moved in every primitive cell, all in step, with the other atoms held, as a root mean square over sites and directions: K 123, H 1287 and F 317. The root mean square of all the frequencies at Γ, with the three acoustic ones as zero, is 684 cm⁻¹."]}, "run_times": {"this_calculation": ["Our DFT code, PBE+D3 DFPT Γ-point phonons with their ground state (8 atoms, 5×5×5 k-mesh): 11 s on 4 vCPUs (AMD EPYC)."]}}